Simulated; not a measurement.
{"property": "capture of carriers at a defect's level", "host": "Hf₀.₅Zr₀.₅O₂ in hafnia's polar orthorhombic form, with Hf and Zr in alternate (001) planes", "formula": "HfZrO4", "space_group": "Pc", "defect": "Sr on a site of Hf next to a vacancy of O", "symbol": "Sr_Hf–v_O", "level": "(-1/-2)", "lies_on": "site 2 of O's 4 kinds (2 Hf and 1 Zr at a mean 2.11 Å in the crystal)", "series": ["Capture at the levels of Sr_Hf–v_O in Hf₀.₅Zr₀.₅O₂ in hafnia's polar orthorhombic form, with Hf and Zr in alternate (001) planes", "Capture at the (-1/-2) level of Sr_Hf in Hf₀.₅Zr₀.₅O₂ in hafnia's polar orthorhombic form, with Hf and Zr in alternate (001) planes, alone and with a neighbouring defect", "Capture at the (-1/-2) level of v_O in Hf₀.₅Zr₀.₅O₂ in hafnia's polar orthorhombic form, with Hf and Zr in alternate (001) planes, alone and with a neighbouring defect"], "method": "Every value is calculated by DFT, and not measured, in our plane-wave PAW DFT code. Each is under its method's name: the screened hybrid HSE06; DD-r²SCAN, which is r²SCAN with a share of 1/ε∞ = 0.205 of unscreened exact exchange; the middle-range hybrid HISS; or plain r²SCAN, whose gap is too narrow. The cell has 144 sites, on r²SCAN's lattice, with one mean-value k-point and smooth cutoffs centred on 510 eV (HSE06 and HISS) and 540 eV (DD-r²SCAN and r²SCAN). Each charge's start came from a search of many sites, shapes and spins in r²SCAN and HSE06, on an earlier build. HSE06 relaxed those starts. To find two states that a downhill path joins, one charge's structure is then given the other charge and relaxed. Each method relaxed both states at those spins, and followed each along the line through the minima, with closed shells kept unpolarised. Lower electronic states were searched for at both minima's structures, and not at the other points. The points take a looser SCF tolerance than the default, which moved a test's energy by under 0.2 meV. Where the carrier leaves its orbital on the defect, the difference of the two curves is extended as a straight line. Levels have Kumagai and Oba's correction (Phys. Rev. B 89, 195205), and count from that method's own band edges. The ions beyond the cell are added, as a second vibration that a point charge displaces, to the relaxation energies, Huang–Rhys factors, light, barriers and cross-sections. Cross-sections follow Alkauskas, Yan and Van de Walle (Phys. Rev. B 90, 075202), on each method's anharmonic curves. All take HSE06's electron–phonon coupling with the bands within 26 meV of the edge, uncorrected for the cell's charge, and a point charge's Sommerfeld factor at HSE06's harmonic mean mass. That analysis is by our own code. There is no spin–orbit coupling, dispersion term, vibrational entropy or narrowing of the gap by vibrations.", "lab_check": {"result": "This kind missed most of the marks that were set before it was compared with measurements. Only its levels passed. The figures are HSE06's, mostly for Si, Ge and GaN, and no gate oxide or silicon nitride was checked.", "levels": "Passed in HSE06 and DD-r²SCAN, and missed in the other two. 55 of 57 were found, and missed by 0.13 eV on average (10% of the gap), and by up to 0.67. DD-r²SCAN's missed by 0.13, HISS's by 0.18 and r²SCAN's by 0.28. Differences within a host missed by 0.14 eV, which is 90% of their mean size, though those over 0.2 eV had the right sign in 93% of pairs. The only three in oxides (Ga₂O₃ and ZnO) were all about 0.4 eV too shallow (34 to 71% of their depth). HSE06's gaps of GaN and AlN are 8% too narrow, and the other hybrids' 5 to 16% too wide. Oxides' gaps may be further off.", "relaxation_energies": "Missed. 20 were too large by 0.17 eV on average (53% of the measured mean), as an offset and not a factor, and the other hybrids' were larger still. In GaN about 0.07 eV of that comes from how the measured ones are defined. Changes within a host were good to 28%, and those over 0.1 eV had the right sign in 96% of pairs. Ten phonon energies were 37% too low, largely as they leave out the ions beyond the cell.", "light": "Missed. All 16 energies were too low, by 0.45 eV on average (17%; DD-r²SCAN's missed by 12% and HISS's by 11%) and by up to 1.3 in ZnO, though changes over 0.2 eV within a host all had the right sign. Ten widths in GaN were within 11% on average, but their order was unreliable.", "cross_sections": "Missed badly. 30 of 44 got a value. The 16 that release under three times their relaxation energy were off by a median factor of 10, and by up to 10⁵. The other 14 were off by a median factor of about 6,000, and by up to 10¹⁰ or more, nearly all too low, as were all 7 at attractive centres.", "barriers": "Missed. The cross-sections' own had a value for only 11, which missed by 0.02 eV on average, or as much as their size. Of the 16 classical barriers on the curves, 8 were under 0.1 eV, and the rest were 0.12 to 2.3 eV. So a high barrier or a small cross-section here doesn't show that the real capture is slow."}, "known_error": "A random sample, of 69 levels of 25 defects, was repeated in HSE06 in a cell about twice as large, at one k-point. In gaps over 2 eV the levels moved by 0.3% of the gap on average, the relaxation energies by 1.5% of their mean and the barriers by 5% of theirs. In narrower gaps those were 1.3%, 7% and 27%, the last mostly in a few cases. Cross-sections typically moved under twofold, but at worst by over 10⁵ (in Ge). By the later, fuller set of those repeats, about one in nine distances between the minima, and one in seven Huang–Rhys factors, moved by 10% or more. Searching 26 crossings in all coordinates changed their barriers by about 20% of their mean, and lowered 5 by over 0.1 eV. In a small cell, VASP's HSE06 repeated 172 sums of the two relaxation energies to 0.3% of their mean in the wider gaps, and to 0.5% in the narrower. In one more it ended in another electronic state, and was 55% higher. A barrier that rests on an extended curve is rough. Searching 61 defects again, with three times the random moves, found a lower state at 7 of their 183 stable charges (4%).", "definitions": "Q is the mass-weighted distance along the straight line from the higher charge's minimum (x = 0) to the lower's (x = 1). A charge's relaxation energy is its energy at the other's structure above its own minimum. Its phonon energy is from the cell's curvature along Q about that minimum, and its Huang–Rhys factor counts the phonons in its relaxation. A barrier on the curves is the least classical energy at which the two states meet, with the carrier at its band's edge. Tunnelling or a crossing off the line can make a real activation energy far lower, and a repulsive centre's field adds to it. Marcus's is (released − λ)²/4λ, for the mean relaxation energy λ, where the two are within twofold. A capture is inverted if it releases more than the final charge's relaxation energy. Light's energies are vertical ones, between the level and that band's edge. They're given where they lie in the gap and both charges keep the carrier on the defect, and don't show that it glows. A width is at half height, for a Gaussian. It takes one vibration along the line for all those in the cell, and so is narrower than they would give wherever soft and stiff ones both take part. A cross-section is for direct capture by many phonons alone, into one final structure, and is the coefficient over √(3kT/m), with the density-of-states mass. It leaves out capture through excited or hydrogen-like states, other vibrations, Auger capture and light, so a real one can be far larger. The carrier is taken to be in its band, though many oxides trap holes by themselves. A host's atom between the sites, with an empty site beside it, has sometimes just swung aside by about 1 Å, with its bonds whole. A small v is a vacancy.", "notes_with_values_in_HSE06_unless_they_name_another_method": ["In this host HSE06 traps a hole with no defect, about 0.35 eV from its band's edge. So a defect binds one only by as much as its level is deeper than that."], "band_gap_eV": {"HSE06": 5.62, "DD-r²SCAN": 6.33, "HISS": 6.49, "r²SCAN": 4.47}, "level_above_valence_band_eV": {"HSE06": 4.8, "DD-r²SCAN": 5.24, "HISS": 5.5, "r²SCAN": 4.02}, "distance_between_the_minima_u½Å": {"HSE06": 2.28, "DD-r²SCAN": 2.31, "HISS": 2.38, "r²SCAN": 2.1}, "longest_move_of_an_atom_Å": {"HSE06": 0.13, "DD-r²SCAN": 0.13, "HISS": 0.13, "r²SCAN": 0.12}, "part_of_each_relaxation_energy_from_ions_beyond_the_cell_eV": 0.29, "states": [{"charge": -1, "net_spin_μB": 1, "structure_in_HSE06": "One Sr lies on a 7-fold site of Hf, with 7 O at 2.33 to 2.89 Å. A 3-fold site of O is empty, 1.81 Å from the Sr.", "relaxation_energy_eV": {"HSE06": 0.88, "DD-r²SCAN": 0.9, "HISS": 0.96, "r²SCAN": 0.77}, "phonon_energy_meV": {"HSE06": 31, "DD-r²SCAN": 31, "HISS": 32, "r²SCAN": 31}, "Huang_Rhys_factor": {"HSE06": 23.0, "DD-r²SCAN": 23.0, "HISS": 25.0, "r²SCAN": 19.0}}, {"charge": -2, "net_spin_μB": 0, "structure_in_HSE06": "One Sr lies on a 7-fold site of Hf, with 7 O at 2.34 to 2.95 Å. A 3-fold site of O is empty, 1.81 Å from the Sr.", "relaxation_energy_eV": {"HSE06": 0.8, "DD-r²SCAN": 0.83, "HISS": 0.88, "r²SCAN": 0.69}, "phonon_energy_meV": {"HSE06": 29, "DD-r²SCAN": 30, "HISS": 30, "r²SCAN": 29}, "Huang_Rhys_factor": {"HSE06": 21.0, "DD-r²SCAN": 22.0, "HISS": 23.0, "r²SCAN": 17.0}}], "electron_capture": {"reaction": "Sr_Hf–v_O(-1) + e⁻ → Sr_Hf–v_O(-2)", "centre": "repulsive", "energy_released_eV": {"HSE06": 0.82, "DD-r²SCAN": 1.09, "HISS": 1.0, "r²SCAN": 0.45}, "barrier_on_the_curves_eV": {"HSE06": 0.0, "DD-r²SCAN": 0.02, "HISS": 0.0, "r²SCAN": 0.02}, "Marcus's_barrier_eV": {"HSE06": 0.0, "DD-r²SCAN": 0.01, "HISS": 0.0, "r²SCAN": 0.03}, "emitted_light_eV": {"DD-r²SCAN": 0.26, "HISS": 0.11}, "absorbed_light_that_frees_the_carrier_eV": {"HSE06": 1.7, "DD-r²SCAN": 1.99, "HISS": 1.96, "r²SCAN": 1.22}, "direct_multiphonon_cross_section_at_300_K_cm²": {"HSE06": 3.1e-16, "DD-r²SCAN": 1.8e-16, "HISS": 3e-16, "r²SCAN": 1.1e-16}, "its_range_among_the_hybrids_in_decades": 0.2, "in_HSE06": {"coupling_eV_per_u½Å": 0.034, "coupling_taken_at": "Sr_Hf–v_O(-2)", "Sommerfeld_factor_at_300_K": 0.015, "coefficient_at_300_K_cm³_per_s": 2.7e-09, "cross_section_cm²": {"150 K": 1e-16, "450 K": 4.6e-16}, "its_activation_energy_near_300_K_eV": 0.03}}, "hole_capture": {"reaction": "Sr_Hf–v_O(-2) + h⁺ → Sr_Hf–v_O(-1)", "centre": "attractive", "energy_released_eV": {"HSE06": 4.8, "DD-r²SCAN": 5.24, "HISS": 5.5, "r²SCAN": 4.02}, "barrier_on_the_curves_eV": {"HSE06": "over 2.5", "DD-r²SCAN": "over 2.5", "HISS": "over 2.5", "r²SCAN": "over 2.5"}, "Marcus's_barrier_eV": {"HSE06": "over 2.5", "DD-r²SCAN": "over 2.5", "HISS": "over 2.5", "r²SCAN": "over 2.5"}, "emitted_light_eV": {"HSE06": 3.92, "DD-r²SCAN": 4.34, "HISS": 4.53, "r²SCAN": 3.24}, "its_width_at_0_K_eV": {"HSE06": 0.49, "DD-r²SCAN": 0.49, "HISS": 0.5, "r²SCAN": 0.47}, "absorbed_light_that_frees_the_carrier_eV": {"HSE06": 5.59, "DD-r²SCAN": 6.07, "HISS": 6.38}, "doubts_on_the_cross_section": "In HSE06 the capture releases over three times its relaxation energy, where one vibration gives far too little, and other routes usually take over. The coupling along the line is very weak, as it is where symmetry forbids it, so other vibrations, or a band just past the edge, may carry the capture. An attractive centre often captures much faster through its hydrogen-like states.", "direct_multiphonon_cross_section_at_300_K_cm²": {"HSE06": "under 1e-24", "DD-r²SCAN": "under 1e-24", "HISS": "under 1e-24", "r²SCAN": "under 1e-24"}, "in_HSE06": {"coupling_eV_per_u½Å": 0.0031, "coupling_taken_at": "Sr_Hf–v_O(-1)", "Sommerfeld_factor_at_300_K": 18.0}}, "agreement_between_methods": {"the_level_lies": {"in the gap's upper half": "HSE06, DD-r²SCAN, HISS and r²SCAN"}, "the_lower_barrier_on_the_curves_is": {"the electron's": "HSE06, DD-r²SCAN, HISS and r²SCAN"}, "the_electron's_capture_is": {"inverted": "HSE06, DD-r²SCAN and HISS", "not inverted": "r²SCAN"}, "the_hole's_capture_is": {"inverted": "HSE06, DD-r²SCAN, HISS and r²SCAN"}, "range_of_λ_among_the_hybrids_as_percent_of_its_mean": 10}, "atoms_in_HSE06": {"orbital_that_takes_the_carrier": "By Löwdin's projections at x = 0.5 and one k-point, which can make like atoms differ, it has 36% on Zr1 (mostly d), 23% on Hf1 (mostly d) and 11% on Sr1 (mostly s), and 4% on the half of the atoms that is furthest from the defect.", "bonds_and_near_distances_that_change_most_Å_from_-1_to_-2": ["Zr1–Hf1 3.592 → 3.387", "O12–Zr1 2.209 → 2.358", "Hf1–O11 2.039 → 2.132", "Zr1–Sr1 3.668 → 3.576", "Hf1–Sr1 3.641 → 3.558", "O9–Sr1 2.888 → 2.953", "Hf2–O5 2.329 → 2.267", "Zr2–O5 2.157 → 2.105", "Zr1–O10 2.105 → 2.156"], "shortest_distances_between_a_vacancy's_neighbours_Å": ["Zr–Hf 3.59 → 3.39 (3.43 in the perfect crystal)", "Hf–Sr 3.64 → 3.56 (3.77 in the perfect crystal)", "Zr–Sr 3.67 → 3.58 (3.72 in the perfect crystal)"], "columns": "atom | place at x = 0, in Å from the defect's middle | move to x = 1, in Å | moments at x = 0 and 1, in μB | Bader charges likewise", "nearest_atoms": ["Sr1 | 0.36 -0.75 0.35 | 0.00 0.00 -0.01 | 0.16 0.00 | 1.54 1.52", "Hf1 | -2.20 1.83 0.39 | 0.09 -0.03 -0.05 | 0.19 0.00 | 2.60 2.33", "Zr1 | 0.21 1.81 -2.27 | -0.07 -0.05 0.09 | 0.34 0.00 | 2.34 2.09", "O1 | -1.00 -2.05 1.72 | -0.01 0.00 0.01 | 0.00 0.00 | -1.37 -1.37", "O2 | 2.36 0.20 -0.51 | 0.02 -0.01 0.01 | 0.01 0.00 | -1.37 -1.37", "O3 | 1.12 0.12 2.48 | -0.01 -0.01 0.01 | 0.00 0.00 | -1.34 -1.34", "O4 | -1.19 -2.07 -1.00 | -0.01 -0.02 0.01 | 0.01 0.00 | -1.38 -1.38", "O5 | -1.09 3.02 -0.92 | 0.00 0.12 -0.01 | 0.04 0.00 | -1.44 -1.42", "O6 | 1.69 -2.41 -0.98 | 0.00 -0.01 0.00 | 0.00 0.00 | -1.39 -1.39", "O7 | 1.81 -2.34 1.71 | 0.01 -0.01 0.00 | 0.00 0.00 | -1.37 -1.37", "O8 | -2.90 0.09 -0.37 | -0.05 -0.01 0.03 | 0.02 0.00 | -1.41 -1.41", "O9 | -1.49 0.69 2.03 | -0.04 0.02 0.05 | 0.01 0.00 | -1.40 -1.40", "Hf2 | 0.53 4.11 0.37 | -0.01 -0.01 -0.01 | 0.01 0.00 | 2.77 2.77", "O10 | -0.86 3.16 -3.47 | -0.01 0.00 0.00 | 0.01 0.00 | -1.38 -1.39", "O11 | -3.50 2.78 1.65 | 0.00 0.00 -0.01 | 0.01 0.00 | -1.38 -1.39", "O12 | 1.80 2.76 -3.48 | 0.02 0.03 -0.01 | 0.01 0.00 | -1.39 -1.39", "Zr2 | -2.45 4.13 -2.17 | -0.01 0.00 -0.02 | 0.01 0.00 | 2.73 2.72"]}, "curves_in_HSE06": {"columns": "x | Q in u½Å | the cell's energy in eV above its own minimum, of Sr_Hf–v_O(-1) | of Sr_Hf–v_O(-2). Brackets mark a point that the curve leaves out, as one charge's electrons are changing their state there or before it, and a dash one that wasn't obtained.", "points": ["-2.06 | -4.70 | 2.380 | –", "-1.51 | -3.45 | 1.398 | (2.577)", "-1.00 | -2.27 | 0.604 | (1.821)", "-0.49 | -1.11 | 0.142 | 1.083", "0.00 | 0.00 | 0.000 | 0.510", "0.25 | 0.57 | 0.037 | 0.292", "0.50 | 1.14 | 0.149 | 0.131", "0.75 | 1.71 | 0.334 | 0.033", "1.00 | 2.28 | 0.592 | 0.000", "1.51 | 3.45 | 1.352 | 0.146", "2.04 | 4.64 | 2.442 | 0.609", "2.56 | 5.83 | 3.852 | 1.410", "3.09 | 7.05 | 5.644 | 2.611"]}, "host_crystal": {"primitive_cell_Å": ["0.0000 5.0511 0.0000", "-0.0077 0.0000 5.0781", "5.2654 0.0000 -0.0080"], "supercell_matrix": [[-2, 1, -1], [1, -2, -1], [-1, -2, 1]], "nearest_image_Å": 12.5, "means_over_directions_in_r²SCAN": {"optical_permittivity": 4.88, "static_permittivity": 23.6, "mean_longitudinal_optical_phonon_meV": 83}, "masses_of_one_band_and_valley_in_HSE06": {"electron": {"density_of_states": 1.8, "harmonic_mean": 1.8}, "hole": {"density_of_states": 2.5, "harmonic_mean": 1.7}}}, "run_times": ["HSE06 relaxation and search for lower electronic states in our DFT code, 3 runs (143 atoms): 30 to 39 s each on one H100.", "HSE06 in our DFT code: both charges' relaxations, the points of both curves, and the searches for lower electronic states (143 atoms): 262 s on one H100.", "HSE06 relaxation of the perfect supercell, and band edges in the primitive cell, in our DFT code (144 atoms): 24 s on one H200.", "HSE06 electron–phonon couplings with the band edges in our DFT code (143 atoms): 136 s on one H100.", "DD-r²SCAN in our DFT code: both charges' relaxations, the points of both curves, and the searches for lower electronic states (143 atoms): 325 s on one H100.", "DD-r²SCAN relaxation of the perfect supercell, and band edges in the primitive cell, in our DFT code (144 atoms): 24 s on one H200.", "HISS in our DFT code: both charges' relaxations, the points of both curves, and the searches for lower electronic states (143 atoms): 305 s on one H100.", "HISS relaxation of the perfect supercell, and band edges in the primitive cell, in our DFT code (144 atoms): 34 s on one H200.", "r²SCAN in our DFT code: both charges' relaxations, the points of both curves, and the searches for lower electronic states (143 atoms): 1,442 s on 32 vCPUs (AMD EPYC 9755).", "r²SCAN relaxation of the perfect supercell, and band edges in the primitive cell, in our DFT code (144 atoms): 17 s on 32 vCPUs (AMD EPYC)."]}